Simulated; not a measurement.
{"material": "amorphous In₈₄Zn₁₆ oxide", "nominal_atomic_percent": {"In": 34.71, "O": 58.68, "Zn": 6.61}, "how_its_cells_were_made": "The learned potential PET-MAD-S 1.6 cooled 6 melts of about 98 atoms (starting temperature 3100 to 3700 K) at 68 to 250 K/ps, with its pressure corrected to DFT's, to 45% of their starting temperature, and then to 300 K in a few ps. VASP, in r²SCAN+rVV10 without spin, then relaxed each glass's atoms and volume at 0 K. Springs kept the hot anions from pairing. So fast a quench leaves more disorder than a real glass has, and the composition may really crystallise or unmix.", "cell": "Number 4 of 6. One cell's values scatter about the glass's.", "atoms_in_the_cell": {"In": 34, "O": 57, "Zn": 6}, "structure": {"method": "A learned potential's quench, last relaxed in r²SCAN+rVV10 by our DFT code.", "cubic_cell_side_angstrom": 10.888, "positions_angstrom": {"In": [[1.51, 10.58, 7.39], [3.86, 7.77, 7.13], [7.08, 5.43, 5.31], [5.36, 4.53, 1.97], [0.87, 5.91, 6.27], [10.26, 1.94, 9.63], [7.14, 10.04, 0.1], [1.89, 4.19, 3.64], [10.37, 6.34, 2.76], [0.43, 2.73, 6.67], [6.89, 2.39, 6.32], [3.86, 4.55, 6.67], [6.79, 7.86, 8.18], [4.35, 1.36, 0.96], [8.62, 10.69, 8.12], [8.66, 4.19, 0.52], [4.48, 7.96, 10.61], [4.54, 6.93, 4.03], [1.71, 8.34, 3.93], [7.38, 7.57, 2.44], [4.7, 9.62, 2.52], [5.69, 5.14, 9.66], [8.84, 5.15, 8.12], [9.27, 3.52, 4.39], [9.38, 8.06, 5.68], [4.35, 1.69, 4.38], [1.56, 9.4, 0.64], [7.16, 1.6, 2.97], [9.33, 7.59, 10.43], [5.04, 10.88, 8.29], [1.19, 7.47, 8.91], [9.93, 9.69, 2.53], [3.17, 2.47, 9.11], [1.5, 0.73, 3.7]], "O": [[2.73, 2.32, 3.21], [4.97, 6.98, 8.75], [3.18, 8.0, 5.25], [3.22, 0.82, 7.86], [4.3, 4.08, 8.61], [0.13, 8.9, 10.1], [5.56, 9.2, 6.95], [5.92, 8.37, 1.15], [4.57, 5.82, 0.49], [8.55, 3.01, 2.26], [6.28, 0.78, 4.77], [5.13, 1.52, 9.89], [1.16, 5.17, 1.79], [5.63, 9.48, 9.66], [10.38, 6.2, 9.24], [8.24, 8.95, 9.16], [8.93, 6.16, 1.22], [6.02, 8.61, 3.9], [0.19, 2.8, 3.68], [2.44, 6.18, 7.61], [4.75, 2.76, 6.07], [10.55, 2.94, 0.51], [2.52, 9.02, 8.22], [5.07, 6.08, 5.91], [3.68, 5.18, 3.13], [1.99, 4.06, 5.78], [0.53, 8.17, 2.1], [1.02, 6.3, 4.23], [6.36, 5.93, 3.25], [0.55, 0.19, 1.77], [3.46, 10.3, 0.83], [7.55, 6.24, 9.51], [9.01, 0.54, 3.28], [10.59, 0.42, 8.22], [1.09, 2.78, 8.66], [10.25, 4.54, 6.67], [7.12, 4.32, 7.19], [1.1, 0.96, 5.81], [2.93, 2.71, 0.25], [7.95, 6.91, 6.66], [7.17, 3.41, 4.51], [8.37, 0.76, 10.18], [0.28, 9.86, 4.36], [2.46, 7.56, 10.73], [9.06, 8.07, 3.64], [5.27, 2.52, 2.52], [8.7, 3.39, 9.4], [9.26, 2.04, 6.01], [6.14, 0.21, 1.66], [3.33, 7.94, 2.53], [6.56, 3.84, 0.23], [8.49, 9.93, 6.11], [0.21, 7.87, 6.76], [8.59, 8.91, 1.11], [9.1, 5.56, 4.32], [3.46, 10.7, 3.87], [6.89, 1.0, 7.86]], "Zn": [[9.71, 0.34, 5.17], [1.41, 3.64, 0.7], [6.53, 9.83, 5.34], [2.77, 6.3, 1.42], [10.19, 1.83, 2.09], [7.0, 2.18, 9.72]]}}, "density": {"method": "The volume that VASP's r²SCAN+rVV10 gave after the learned potential's quench.", "known_error": "It was 4% from the measured density (root mean square) in 45 oxide glasses and dense films.", "g_per_cm3": 6.7}, "thermal_conductivity": {"method": "Calculated by the harmonic theory of Allen and Feldman, in r²SCAN+rVV10 without spin, by our plane-wave PAW DFT code. That relaxed the cell's atoms again at its volume, to 0.003 eV/Å, and found its force constants by perturbation theory, at 500 eV and Γ. They were interpolated to 4×4×4 wavevectors, with the long-ranged forces of the Born charges. A mode's diffusivity sums its couplings to the others by the heat flux, and we gave that sum's delta function a Gaussian's standard deviation of 1 meV, which is four spacings of the lower half of the modes. The modes have Bose–Einstein statistics, and the structure is frozen at every temperature. Anharmonicity, the long free paths of sound waves, any electrons' heat and a film's interfaces are left out.", "known_error": "It usually reads low, and it failed its check on films. For about 55 bulk oxide glasses at room temperature, it gave a median 0.8 of the measured value, and 0.65 to 1.1 for eight in ten. About a quarter of those were measured as diffusivities, which we multiplied by our own heat capacities. For 19 oxide and nitride films the median was 0.8 too, but that range was 0.5 to 1.6, and it predicted the changes between one laboratory's films no better than assuming none. In–Zn and In–Ga–Zn oxides read 0.45 to 0.75, and no oxide of Hf or Zr could be checked. Other temperatures are nearly unchecked, and the cold values can be much lower still, as Si₃N₄'s was at 100 K.", "cautions": ["Some of these results are doubtful; see the notes after them."], "at_300_k_w_per_m_k": 0.792, "along_x_y_and_z_at_300_k_w_per_m_k": [0.875, 0.765, 0.735], "by_temperature_w_per_m_k": {"100 K": 0.457, "150 K": 0.593, "200 K": 0.686, "250 K": 0.749, "300 K": 0.792, "400 K": 0.842, "500 K": 0.869, "600 K": 0.885}, "notes_on_the_results": {"cautions": ["In this cell, some interpolated modes away from Γ are imaginary, and are left out."]}}, "dielectric_response": {"method": "Perturbation theory in r²SCAN+rVV10 by our DFT code, on a shifted 2×2×2 mesh, with the ions' part from the harmonic modes at Γ. One soft mode can dominate that part in a cell.", "known_error": "These weren't themselves checked against measurements. In 356 oxide cells both constants were a median 2% above those of a method in VASP, whose static constant erred by about 25% against measured oxides. That one was 1.6 to 1.8 times too high for five of nine films with much La or Zr, and only 0.4 to 0.6 of the four highest measured constants, those of Nb₂O₅, SrTa₂O₆, LaLuO₃ and a bismuth borate.", "electronic_dielectric_constant": 4.51, "static_dielectric_constant": 17.5, "mean_born_charges_e": {"In": 3.22, "O": -2.15, "Zn": 2.17}}, "notes_on_the_results": {"remarks": ["3 of the 6 melts showed Bragg peaks at first, and ended amorphous only when cooled again, faster."]}, "run_times": ["r²SCAN+rVV10 relaxation, perturbation theory with a field and Allen–Feldman sums in our DFT code (97 atoms): 625 s on 16 vCPUs (AMD EPYC)."]}